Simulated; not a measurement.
{"formula": "LaTa2Co9", "space_group": "R-3m", "property": "magnetocrystalline anisotropy and orbital moments", "method": {"name": "r²SCAN with spin–orbit coupling, in the projected form, by second variation, summed by tetrahedra, without the spins' canting", "program": "dft", "known_error": "On 20 ferromagnetic metals in our tests, given their measured structures and orders, it had the measured easy direction for 16 and the anisotropy constant within a factor of two for 10, but another order can reverse its sign. r²SCAN has no unique form for spins that can tilt. On 60 random magnets with small cells, in the DFT code but with smearing, older PAW data and coarser k-meshes, the spin–orbit part in its multicollinear form, which we trust less, differed from the projected form's by a median of 21%, and had the other sign for 6."}, "notes": ["With so heavy an element, second variation can be a third off a self-consistent result.", "The anisotropy is for 0 K, and includes the dipolar energy. We haven't tested the orbital moments against measurements.", "The remaining notes are on the crystal's structure and ground state.", "r²SCAN puts the magnetic metals Cr, Fe and Co too low in energy beside many of their compounds, so one that has been made can seem unstable, most of all where that element is among its competing phases.", "r²SCAN can give a metal moments that are too large, or that the real one lacks, and can choose the wrong order."], "caution": "The crystal's structure or ground state is in some doubt; see the notes after the results.", "values": {"anisotropy_constant_MJ_per_m3": 0.89, "anisotropy_energy_meV_per_magnetic_atom": 0.1, "easy_axis": "c", "direction_is_clear_of_the_k_point_error": true, "orbital_moments_μB": {"spins along c": {"La": -0.025, "Ta": 0.001, "Co1": 0.147, "Co2": 0.122, "Co3": 0.1}, "spins along a": {"La": -0.025, "Ta": -0.013, "Co1": 0.095, "Co2": 0.085, "Co3": 0.109}}}, "structure": {"cell": {"a": 4.84, "c": 23.833}, "sites": [["La", "3a", 0, 0, 0], ["Ta", "6c", 0, 0, 0.1456], ["Co", "3b", 0, 0, 0.5], ["Co", "6c", 0, 0, 0.331], ["Co", "18h", 0.1654, 0.8346, 0.2463]], "relaxed_in": "r²SCAN", "starting_structure": "a guess, made by putting other elements into a known structure and scaling its cell"}, "ground_state": {"method": "r²SCAN", "program": "dft", "energy_above_hull_meV_per_atom": 105, "magnetic_order": "antiferromagnetic", "kind_of_order_is_decided_in_this_method": false}, "notes_on_the_results": {"notes": ["In the calculated order, spins are opposed in half of the Co1–Co3 pairs at 2.36 Å and in none of the Co3–Co3 pairs at 2.40 Å. An element's sites are numbered as they come in the structure. The real crystal's pattern can be another.", "Spin–orbit coupling is added to the collinear state by second variation. In r²SCAN the spin moments within atomic spheres are La ±0.19; Ta ±0.19 and ±0.16; Co1 ±1.41; Co2 ±1.70 and ±1.66; Co3 ±1.69 and ±1.64 μB.", "The easy axis is c. Spins at right angles to it, along a, cost 0.100 meV per magnetic atom more, so K = 0.89 MJ/m³, to within about 0.14 from the k-points and how they are summed.", "In meV per magnetic atom, the energy along a less that along c is made of +0.101 from spin–orbit coupling in second variation with smearing, +0.031 from removing the smearing and −0.032 from the dipolar fields between the atoms (without a sample's shape). Half the change in each element's spin–orbit energy is La +0.040, Ta −0.106, Co +0.159. That splits what two elements cause together equally between them, and would add up to the first part if second order were exact.", "Orbital moments are means over a site's atoms, projected on orthogonalised (Löwdin) atomic orbitals, in second variation, and positive where parallel to the atom's spin.", "The dipolar part is summed over the spin density of the run without spin–orbit coupling. It leaves out each atom's field on itself, taking an atom to be all the points that lie nearest to it.", "In its projected form, r²SCAN sees the spin density only along the direction that is being tested, so a tilt of the spins away from that direction has no exchange field. Symmetry lets the spins cant when they lie along some of these directions. The projected form leaves out the energy of that canting, which can exceed the whole anisotropy, and reverse its sign.", "The finest k-mesh has 3,456 points. The directions' energies are summed on it by tetrahedra, which have no smearing but converge more slowly with the k-mesh. The density, the spin and orbital moments and the elements' shares have a Gaussian smearing of 0.1 eV. The PAW data and the cutoff, of 561 eV, are the defaults of the DFT code.", "The remaining notes are on the crystal's structure and ground state.", "The magnetic order is undecided, since the lowest states are too close to rank with confidence.", "In its magnetic order, a distortion shifts atoms by up to 0.04 Å, which is averaged out in the structure that is given."]}, "run_times": {"this_property": ["r²SCAN single point (24 atoms, 128 k-points, spin-polarised): 2.3 min on 8 vCPUs (Intel Xeon).", "NumPy and SciPy, dipolar sum over the spin density: 18 s on 8 vCPUs (Intel Xeon).", "r²SCAN single point with force-theorem magnetic anisotropy, continued from the converged state, 3 runs (24 atoms, 128 k-points, spin-polarised): from 3.4 min to 38 min (3,456-point k-mesh for the non-self-consistent bands) on 8 vCPUs (Intel Xeon), summing to 61 min.", "Together these used 8.5 vCPU-hours."]}}